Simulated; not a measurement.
{"formula": "Ba2TiSi2O8", "space_group": "P4bm", "property": "point defect", "of": {"defect": "Al on Ti's site"}, "method": {"name": "r²SCAN supercell at one k-point, searched from several starting structures in PBEsol, relaxed in VASP, given its energies by single points in our DFT code, corrected for its size, and set against HSE06's band edges", "program": "VASP 6.6.1 for the supercells' structures, with our DFT code for their energies, our DFT code for the band edges and the permittivity, and pydefect 0.10.1 for the correction", "known_error": "Twenty-four acceptors' levels were 0.26 eV from measured ones on average, and mostly too deep; formation energies were 0.5 eV off for Schottky and Frenkel pairs, nearly all in halides, and a like calculation of neutral oxygen vacancies was 0.8 eV off. All those tests but the oxygen vacancies' had VASP's energies for the supercells, and not our DFT code's. The cells weren't relaxed again in our DFT code, which would usually change the energies only slightly. A capture's relaxation and emission peak are more sensitive to that."}, "notes": ["Charges from +3 to −1 were calculated, in a supercell of 52 atoms whose images lie 10.0 Å apart. There, at one mean-value k-point, away from Γ, VASP relaxed 21 defect structures with PBEsol, and then, with r²SCAN, the best at each charge that the defect held. A relaxation stops, often at its first step in the second functional, once it is predicted to gain under 4 meV more in the first or 8 meV in the second, and that gain is counted. One that runs out of steps may have up to 50 meV left. The size correction (after Kumagai and Oba) uses a static permittivity of 8.1 to 16.4 by axis.", "The remaining notes are on the crystal's structure and ground state.", "In a wide-gap oxide of Ti, V, Nb, Ta, Mo or W, the gap in r²SCAN is typically 0 to 15% below the measured edge of absorption, by our tests."], "caution": "Some of these results are doubtful; see the notes after them.", "structure": {"cell": {"a": 8.552, "c": 5.214}, "sites": [["Ba", "4c", 0.1731, 0.6731, 0], ["Ti", "2a", 0, 0, 0.4596], ["Si", "4c", 0.3719, 0.8719, 0.4831], ["O", "2a", 0, 0, 0.7833], ["O", "2b", 0.5, 0, 0.3673], ["O", "4c", 0.3736, 0.8736, 0.7884], ["O", "8d", 0.0772, 0.2073, 0.3518]], "relaxed_in": "r²SCAN", "starting_structure": "a measured one from the Crystallography Open Database"}, "values": {"host_band_gap_eV": 5.85, "stable_charges": [3, 2, 1, 0, -1], "transition_levels": [{"charges": "+3/+2", "above_valence_band_eV": 0.19, "below_conduction_band_eV": 5.66}, {"charges": "+2/+1", "above_valence_band_eV": 1.04, "below_conduction_band_eV": 4.81}, {"charges": "+1/0", "above_valence_band_eV": 1.24, "below_conduction_band_eV": 4.61}, {"charges": "0/-1", "above_valence_band_eV": 2.32, "below_conduction_band_eV": 3.53}], "formation_energy_with_fermi_level_at_valence_band_top_eV": {"+3": -0.58, "+2": -0.39, "+1": 0.64, "0": 1.88, "-1": 4.2}, "formation_energy_with_fermi_level_in_mid_gap_eV": 1.27, "growth_for_these_energies": {"favours_the_defect": "most", "chemical_potentials_from_elements_at_0_K_eV": {"Al": -6.78, "Ti": -8.16}, "in_equilibrium_with": ["O₂ gas at 1000 K and 1 bar", "solid BaSiO₃ from the Materials Project", "solid BaTiO₃ from the Materials Project", "solid BaAl₂Si₂O₈ from the Materials Project"]}, "unpaired_electrons": {"+3": 0, "+2": 1, "+1": 0, "0": 1, "-1": 0}, "capture_of_a_carrier": {"charge_before": 0, "captures": "electron", "zero_phonon_line_eV": 3.53, "relaxation_energy_eV": 1.52, "mean_phonon_energy_meV": 52, "huang_rhys_factor": null, "classical_barrier_to_nonradiative_capture_eV": null, "emission_peak_if_radiative_eV": 2.01, "emission_width_at_300_K_eV": 0.76}}, "ground_state": {"method": "r²SCAN", "program": "our DFT code", "energy_above_hull_meV_per_atom": 0, "magnetic_order": "none"}, "notes_on_the_results": {"notes": ["Aligned by the mean electrostatic potential, HSE06's valence-band top lies 0.80 eV below r²SCAN's, and its conduction-band bottom 0.70 eV above r²SCAN's, whose gap is 4.36 eV with the supercell's settings. Unless it is said below, a deep level stays put while those edges move, so its depth changes by that edge's shift.", "The formation energies and levels are from single points in our DFT code with r²SCAN, at the same k-point, on the structures that VASP relaxed: the perfect cell's and the defect's at charges of +3, +2, +1, 0 and −1. The elements' energies are our DFT code's too, as the chemical potentials are. The structures, the spins, the orbitals that decide which states count and the relaxation that follows a capture are VASP's. So are r²SCAN's own gap and band edges above, and the energy by which the perfect crystal traps a carrier, which therefore compares only roughly with the energies here.", "At a charge of −1, it has 5 O at 1.75 to 1.96 Å, where Ti had 5 O at 1.69 to 1.97 Å. At a charge of 0, with one unpaired electron and 90% of the atoms' spin on one O, it has 5 O at 1.85 Å, where Ti had 5 O at 1.69 to 1.97 Å. At a charge of +1, it has 5 O at 1.77 to 1.99 Å, where Ti had 5 O at 1.69 to 1.97 Å, and lies 0.3 Å off the site, and one O atom has moved 1.0 Å off its site, and two O have formed a bond of 1.53 Å. At a charge of +2, with one unpaired electron and 58% of the atoms' spin on one O, it has 5 O at 1.74 to 1.96 Å, where Ti had 5 O at 1.69 to 1.97 Å (of which 1 O is now 2.30 Å away), and lies 1.3 Å off the site, and one O atom has moved 1.7 Å off its site, and two O have formed a bond of 1.40 Å. At a charge of +3, it has 5 O at 1.71 to 2.16 Å, where Ti had 5 O at 1.69 to 1.97 Å (of which 1 O is now 2.29 Å away), and lies 1.5 Å off the site, and one O atom has moved 2.0 Å off its site, and two O have formed a bond of 1.45 Å.", "At a charge of 0 the defect can capture an electron from the conduction-band bottom, which frees 3.53 eV. The atoms then move, by 6.8 amu^½ Å in mass-weighted distance, and give 1.52 eV to phonons, so the emission peaks at 2.01 eV. Of that relaxation, 0.51 eV is the correction for the cell's size, mostly for the ions' polarisation beyond it. The motion and its forces are only those within the cell. By the forces that set off that motion, the phonons' mean energy is 52 meV. That makes the band 0.66 eV wide at half its height in the cold, and 0.76 eV at 300 K. The classical barrier to capture and the Huang–Rhys factor are too sensitive to the small forces that were left on the initial structure to be given. Any error in HSE06's gap passes into these energies. Stiff modes rule the phonons' mean energy, and far softer ones the atoms' motion, so a Huang–Rhys factor made from that energy couldn't be trusted. The electron is taken from its band's edge, though by this method it first traps itself in this crystal, by 1.14 eV, which would lower the zero-phonon line by as much. In our tests in GaN, this method's emission peaks were 0.15 to 0.9 eV too low.", "At a charge of +1 at least one starting structure didn't settle, or rearranged the whole cell, and is left out. That near the valence-band top, and at so high a charge, (+3/+2) may not lie in the gap at all, given the error of the correction for the cell's size.", "Where this defect's charge is +3 or +2, an atom has left its site, or a carrier lies some way off, so the defect has no clear centre. The size correction's point charge is then put at whichever of several places, among the defect's parts, makes the correction largest. One point charge describes so extended a defect only roughly, so those energies and their levels are less sure.", "O₂ is taken as no richer than at 1000 K and 1 bar, and all else is at 0 K. With the Fermi level less than 0.20 eV above the valence-band top, or less than 1.65 eV below the conduction-band bottom, its energy is below zero, so it would form until it had pushed the Fermi level back.", "The level (+3/+2) lies inside r²SCAN's own valence band, and would leave the gap if it moved with that edge to HSE06's. By this method, the last hole at a charge of +3 is bound hardly more deeply, if at all, than one that traps itself in the perfect crystal, which gains 0.80 eV with its self-interaction avoided. So it may belong or pass to the host, and that charge may not be stable. The charge +1 is stable by only 0.10 eV, which is within this method's error, so it may not be stable at all. This Al has no valence electron left to give once the defect's charge is −1, so at +1 and +3 the further holes are on the host's atoms. Only the nearest neighbours are listed, so longer bonds may be left out. In such a compound of Ti, HSE06's gap may be too wide as well as too narrow, and the levels' depths err with it. The edges' error also passes into the formation energies of charged states, and of those with a shallow or localised carrier."]}, "run_times": {"this_property": ["Our DFT code, r²SCAN single point (26 atoms, 24 k-points): 9 s on 4 vCPUs (Intel Xeon 6975P-C).", "Our DFT code, HSE06 single point with band energies (26 atoms, 16 k-points, bands at 5 k-points): 2.0 min on 16 vCPUs (AMD EPYC).", "Our DFT code, r²SCAN single point with band energies (26 atoms, 54 k-points, bands at 4 k-points): 25 s on 4 vCPUs (Intel Xeon 6975P-C).", "Our DFT code, r²SCAN DFPT Γ-point phonons, permittivity and Born charges with their ground state (26 atoms, 24 k-points, further k-points of its own for the field's response): 98 s on 16 vCPUs (AMD EPYC).", "pydefect, finite-size charge corrections, 24 runs: 2 to 3 s each on 4 vCPUs (AMD EPYC), summing to 49 s.", "Our DFT code, r²SCAN single point, 6 runs (52 atoms, 1 k-point): from 15 s to 3.7 min (spin-polarised) on 4 vCPUs (Intel Xeon), summing to 7.2 min.", "Its runs, timed or not, include those on the perfect crystal, and any on an element, but not those behind its hull of competing phases."]}}